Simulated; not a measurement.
{"formula": "CoTiV4O12", "space_group": "C2", "property": "electronic permittivity and Born charges", "method": {"name": "HSE06 perturbation theory, with the ions held, on the structure from r²SCAN+U (U = 2.3 eV on Co, 1.4 eV on Ti and 1 eV on V), in its magnetic order", "program": "dft", "known_error": "In our tests of HSE06 on 15 magnetic insulators, beside four in which it gave no value or didn't finish, the electronic permittivity was typically 6% from the measured one, and no crystal's mean error was much over 10%, except in two compounds of Eu, whose values were 20 and 51% too high."}, "notes": ["The indices and the reflectance, at normal incidence, hold well below the gap and above the vibrations, and the polarisability is by Clausius and Mossotti's relation. A single permittivity is a mean over directions, and the single index and the reflectance follow from the mean electronic permittivity. The principal indices are listed lowest first, and the birefringence is their spread.", "Tensors have x along a and y in the plane of a and b, and a Born tensor is that of the atom at its site's listed position, with a row for each direction of the field. An element's sites are numbered in the structure's order.", "The structure's stability wasn't tested in HSE06.", "The remaining notes are on the crystal's structure and ground state.", "In our tests on oxides, the gap in r²SCAN with a U missed measured ones by 0.5 eV on average, and was about as often too wide as too narrow.", "r²SCAN+U can choose the wrong magnetic order, or give one to a crystal that really has none."], "caution": "Some of these results are doubtful; see the notes after them.", "values": {"electronic_permittivity": 4.48, "refractive_index": 2.12, "principal_refractive_indices": [2.039, 2.139, 2.172], "birefringence": 0.133, "reflectance_below_the_gap": 0.129, "electronic_polarisability_Å3_per_formula_unit": 31.2, "electronic_permittivity_tensor": [[4.43, 0, -0.2], [0, 4.72, 0], [-0.2, 0, 4.31]], "born_charges_e": [{"site": "Co", "mean": 2.5, "tensor": [[2.56, 0, 0.27], [0, 2.33, 0], [0.08, 0, 2.61]]}, {"site": "Ti", "mean": 6.85, "tensor": [[8.29, 0, 0.73], [0, 7.25, 0], [0.11, 0, 5.01]]}, {"site": "V1", "mean": 4.71, "tensor": [[4.05, -0.76, -0.73], [0.06, 5.02, 0.64], [-0.11, 0.04, 5.06]]}, {"site": "V2", "mean": 5.09, "tensor": [[4.97, 2.03, -0.34], [1.32, 5.65, -0.72], [-0.73, 0.51, 4.65]]}, {"site": "O1", "mean": -2.82, "tensor": [[-4.4, 1.78, 0.27], [1.91, -2.3, -0.93], [0.45, -0.65, -1.75]]}, {"site": "O2", "mean": -2.29, "tensor": [[-3.4, -0.57, -1.37], [-0.5, -1.22, 0.36], [-0.94, 0.11, -2.26]]}, {"site": "O3", "mean": -2.79, "tensor": [[-2.9, -2.75, -0.43], [-2.24, -4.33, -0.44], [-0.4, -0.58, -1.15]]}, {"site": "O4", "mean": -2.24, "tensor": [[-1.04, 0.63, 0.82], [0.59, -1.71, -1.48], [0.79, -2.08, -3.98]]}, {"site": "O5", "mean": -2.14, "tensor": [[-1.4, -0.91, 1.2], [-0.82, -1.86, 1.7], [1.03, 1.75, -3.16]]}, {"site": "O6", "mean": -2.19, "tensor": [[-1.3, 1.31, 0.09], [0.86, -4.04, -0.87], [-0.19, -0.21, -1.22]]}]}, "structure": {"cell": {"a": 10.45, "b": 8.943, "c": 5.51, "beta": 109.31}, "sites": [["Co", "2a", 0, -0.0037, 0], ["Ti", "2b", 0, 0.1627, 0.5], ["V", "4c", 0.2137, 0.6853, 0.0438], ["V", "4c", 0.2193, 0.4776, 0.5703], ["O", "4c", 0.1023, 0.019, 0.3913], ["O", "4c", 0.1117, 0.1629, 0.869], ["O", "4c", 0.1284, 0.3209, 0.4683], ["O", "4c", 0.1471, 0.6183, 0.7357], ["O", "4c", 0.16, 0.5848, 0.25], ["O", "4c", 0.177, 0.8722, 0.0672]], "relaxed_in": "r²SCAN+U (U = 2.3 eV on Co, 1.4 eV on Ti and 1 eV on V)", "starting_structure": "a calculated one from the Alexandria database"}, "ground_state": {"method": "r²SCAN+U", "program": "dft", "energy_above_hull_meV_per_atom": 59, "magnetic_order": "ferrimagnetic", "kind_of_order_is_decided_in_this_method": false}, "notes_on_the_results": {"notes": ["Where the gap without exact exchange is narrow or closed, as it is here, HSE06's electronic permittivity can be far off.", "The remaining notes are on the crystal's structure and ground state.", "The magnetic order is undecided, since the lowest states are too close to rank with confidence."]}, "run_times": {"this_property": ["HSE06 single point (18 atoms, 36 k-points, spin-polarised): 7.5 min on 16 vCPUs (Intel Xeon).", "HSE06 DFPT permittivity and Born charges with their ground state (18 atoms, 36 k-points, further k-points of its own for the field's response, spin-polarised): 5.6 min on 32 vCPUs (AMD EPYC).", "Together these used 5.0 vCPU-hours."]}}